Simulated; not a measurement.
{"formula": "ZrSiTe", "space_group": "P4/nmm", "property": "one free layer's structure and bands, and the energy to peel it off the crystal", "method": {"name": "r²SCAN+rVV10", "program": "dft", "known_error": "In our tests its exfoliation energies lay within the wide scatter of measurements for three crystals and 35% under the one measurement for a fourth, and of gapless layers only graphene has been compared, whose work function it put 0.3 eV too low."}, "notes": ["The layer's values leave out spin–orbit coupling.", "The shortest contact between the crystal's layers is Te–Te.", "The layer was relaxed with about 14 Å of vacuum between its images, keeping its symmetry, and wasn't tested for distortions or unstable vibrations. Its cell is converged to about 0.3% by its stress, with any steps made between relaxations in fixed cells.", "The space group and the ground state are the bulk crystal's, as are the sizes of the errors in the later notes, though their warnings about the method hold for the layer too."], "structure": {"free_layer": {"layer_group_in_its_standard_setting": "p4/nmm", "cell": {"a": 3.666, "b": 3.666, "gamma": 90.0}, "columns": ["element", "x", "y", "height_Å"], "atoms": [["Zr", 0.5, 0.5, -2.134], ["Zr", 0.0, 0.0, 2.134], ["Si", 0.0, 0.5, 0.0], ["Si", 0.5, 0.0, 0.0], ["Te", 0.0, 0.0, -3.519], ["Te", 0.5, 0.5, 3.519]], "relaxed_in": "r²SCAN+rVV10"}, "bulk_crystal": {"origin_choice": 2, "cell": {"a": 3.683, "c": 9.877}, "sites": [["Zr", "2c", 0.25, 0.25, 0.2156], ["Si", "2a", 0.75, 0.25, 0], ["Te", "2c", 0.25, 0.25, 0.6485]], "relaxed_in": "r²SCAN+rVV10", "starting_structure": "a measured one from the Crystallography Open Database"}}, "values": {"exfoliation_energy_meV_per_Å2": 28.6, "exfoliation_energy_meV_per_atom": 65, "layer_band_gap_eV": 0.0, "layer_states_at_fermi_level_per_eV_per_atom": 0.24, "layer_work_function_eV": 4.89, "layer_magnetic_order": "none", "layer_thickness_between_outermost_nuclei_Å": 7.04, "layer_strain_when_freed_percent": -0.5, "layer_spacing_in_the_crystal_Å": 9.88, "shortest_contact_between_layers_Å": 3.92}, "ground_state": {"method": "r²SCAN+rVV10", "program": "dft", "energy_above_hull_meV_per_atom": 0, "magnetic_order": "none"}, "run_times": {"this_property": ["r²SCAN+rVV10 single point, 5 runs (6 atoms): from 7 s (225 k-points, cell with vacuum) to 24 s (1,575 k-points) on 4 vCPUs (AMD EPYC), summing to 88 s.", "r²SCAN+rVV10 single point (6 atoms, 1,575 k-points): 8 s on 16 vCPUs (AMD EPYC).", "r²SCAN+rVV10 relaxation in a fixed cell, 3 runs (6 atoms, 225 k-points, cell with vacuum): from 8 s (3 steps) to 15 s (5 steps) on 16 vCPUs (AMD EPYC), summing to 31 s.", "r²SCAN+rVV10 single point with band energies, 2 runs (6 atoms, 225 k-points, cell with vacuum): 14 s (bands at 100 k-points) and 20 s (bands at 304 k-points) on 16 vCPUs (AMD EPYC).", "r²SCAN+rVV10 single point with band energies, 2 runs (6 atoms, 225 k-points, cell with vacuum): 10 s (bands at 32 k-points) and 16 s (bands at 24 k-points) on 4 vCPUs.", "Together these used 27 vCPU-minutes."]}}